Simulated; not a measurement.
{"property": "core-level binding energies and their shifts (XPS)", "surface": "α-cristobalite SiO₂(101) with 4.9 single silanols per nm²", "species": "What this step leaves on the surface.", "step": "Co-reactant's ligand exchange, on α-cristobalite SiO₂(101) with 4.9 single silanols per nm²: first SiMe₂(NMe₂)₂ binds at O–H and loses NMe₂ as HNMe₂; and in this step N₂H₄ replaces the grafted group's NMe₂ with NHNH₂, releasing HNMe₂", "equation": "O–SiMe₂(NMe₂)* + N₂H₄ → O–SiMe₂(NHNH₂)* + HNMe₂", "notation": "A star marks what is bound to the surface. The atoms before a grafted atom count the surface's hydrogens that its ligands have taken, and it may be bonded to more. Me is methyl and NMe₂ is dimethylamido.", "molecules": ["SiMe₂(NMe₂)₂, bis(dimethylamino)dimethylsilane", "N₂H₄, hydrazine", "HNMe₂, dimethylamine"], "structure_from": "r²SCAN+rVV10 in our DFT code relaxed it, after a search with a learned potential. In that functional the step's energy is -0.11 eV, where a negative one is downhill. That doesn't show that the step occurs, and the product may have lower forms.", "series": ["Core levels after a step on α-cristobalite SiO₂(101) with 4.9 single silanols per nm²: first a precursor of Si binds at O–H and loses NMe₂ as HNMe₂; and in this step N₂H₄ replaces the grafted group's NMe₂ with NHNH₂, releasing HNMe₂, changing the rest of the precursor", "Core levels after a step on α-cristobalite SiO₂(101) with 4.9 single silanols per nm²: first SiMe₂(NMe₂)₂ binds at O–H and loses NMe₂ as HNMe₂; and in this step HY replaces the grafted group's NMe₂ with Y, releasing HNMe₂, changing the molecule HY"], "slab": "The slab was cut from the bulk crystal, with two sheets of tetrahedra. Its lowest layers are held at the bulk's places, and their cut bonds are capped with H. Its top was annealed with the learned potential PET-MAD-S 1.6, and r²SCAN+rVV10 then chose among several forms. Here its cell has 64 O, 33 Si, 24 H, 2 C and 2 N in all, on 1.63 nm², which makes 0.61 of the added species per nm².", "definition": "A binding energy is the energy that takes one electron out of that atom's core shell, with the other electrons relaxed and the nuclei held, as in the main line of an X-ray photoelectron spectrum (XPS). It counts from the clean face's vacuum level, with the substrate's own lines held where they are on the clean face, as spectra are aligned in practice. A measured spectrum counts from the sample's Fermi level, and so lies several eV lower, so it's the distances between the lines here, the substrate's included, that compare with one. A shift is this line less the other, so that a positive one is a higher binding energy. Its initial-state part is the change in the depth of the shell's Kohn–Sham level without a hole, and its final-state part is the rest, which is negative where the hole is better screened. Satellites, multiplets and vibrations are left out.", "method": "Plane-wave PAW DFT in VASP 6.6.1, in r²SCAN, HSE06 and PBEsol, all on that one structure, with a cutoff of 450 eV, real-space projectors, Gaussian smearing of 0.05 eV, the Γ point, and the Coulomb kernel cut off across the vacuum. The PAW files are O, Si_GW, H, C and N_GW. Each energy is the difference of two self-consistent total energies, with and without the hole (ΔSCF). The hole is spherical and has no spin, and the rest of the core is frozen. The runs have no spin. The electron leaves the slab. Our own classical correction turns the thin slab, with a hole in every cell, into a thick solid with one hole. It treats the hole as a charge in a layered dielectric (after Komsa and Pasquarello, Phys. Rev. Lett. 110, 095505, 2013), whose permittivity is the slab's own answer to a field in r²SCAN. With a hole the bands' fillings are held, with few or no empty bands, so VASP's warnings of too few bands and of their order are expected. The energy is minimised until a step gains under 3 meV, or for at most 16 steps (twice, if those still gain over 30), in PBEsol from the ground state's orbitals, and then in each other functional from the last one's. That aims at the state which grows out of the ground state, though where the hole pulls an empty level down, electrons can drift into it. Charges are Bader's, from critic2, and count the hole's own. They're only a rough guide to a shift, since a hole makes its atom's basin swell, and the border between two atoms of one element moves easily. So a species' gain of Bader electrons overstates what the hole draws from the slab, most of all where its atom is bonded to the surface. A bond here is a distance within about 0.4 Å of the sum of two covalent radii. For H that is 0.3 Å, so a line's fragment may be named without an H that bridges to the surface.", "scale": "The calculation gives only differences, so each functional is made to match one measured line of each element, which no shift depends on: Si 2p3/2 at 107.1 eV in SiH4 gas (our estimate from the 107.3 eV that Ozaki et al., 2016 give for Si 2p, which we take for the doublet's centre); N 1s at 405.52 eV in NH3 gas (as given by Jana and Herbert, 2023); C 1s at 290.84 eV in CH4 gas (as given by Wang and Chong, 2025); O 1s at 539.9 eV in H2O gas (as given by Ozaki et al., 2016).", "known_errors": "Our lab check was on OH, water and small molecules on oxides, half of them on TiO₂. r²SCAN missed 14 measured shifts between two lines of one element in one sample by 0.30 eV on average, or 11% of their mean size (HSE06 by 0.31 eV and PBEsol by 0.29 eV), and by 1.1 at most, and had the right sign in 14 of the 14 of 0.2 eV or more. It missed 4 distances between lines of unlike elements by 0.34 eV on average, or 0.16% (HSE06 by 0.26 eV and PBEsol by 0.53 eV), and by 0.5 at most. That met our own marks. It had no case like this one, with such a species on this sort of substrate, so these values' errors may be larger. On the molecules by which we chose the PAW files, r²SCAN's shifts differed on average from those of all-electron PySCF, whose whole core relaxes, by 0.18 eV for Si (7%; 6 molecules; 0.11 eV in the final-state part alone), 0.04 eV for N (1%; 8 molecules; 0.02 eV in the final-state part alone), 0.05 eV for C (1%; 10 molecules; 0.03 eV in the final-state part alone) and 0.03 eV for O (2%; 8 molecules; 0.05 eV in the final-state part alone). In tests on a few insulators and semiconductors, a line moved by 0.03 eV on average and 0.16 at most with the holes twice as far apart, at the same coverage (21 holes, in PBEsol); by 0.03 eV on average and 0.10 at most with a thicker slab (9 holes, in PBEsol); by 0.01 eV on average and 0.08 at most with a finer k-mesh (15 holes, in PBEsol); by 0.03 eV on average and 0.13 at most with a cutoff of 600 eV and exact projectors (9 holes, in r²SCAN). Between our thin slabs of one compound, the distance of the substrate's own lines from each other varies by up to about 0.4 eV (0.7 in SrTiO₃). No shift of a surface species from a free molecule was checked against measurements, and such a one also has the error of the face's vacuum level. The lines are for this coverage, and include the field of the species in the other cells. In three PBEsol tests outside metals, a quarter of the coverage moved a line by 0.14 to 0.37 eV, or 14 to 27% of the species' change to the vacuum level. A line also depends on its structure: bonds 0.02 Å shorter moved one molecule's Hf 4f by 0.22 eV.", "substrate": {"about": "Its own lines are of a hole on one atom near the clean slab's middle, which is only 4 Å under its outermost atoms, moved by their initial-state shifts to the mean of that element's atoms there.", "binding_energy_eV": {"Si 2p3/2": {"r²SCAN": 108.64, "HSE06": 108.69, "PBEsol": 108.4}, "O 1s": {"r²SCAN": 537.97, "HSE06": 537.95, "PBEsol": 537.94}}, "electronic_permittivity_in_the_slab's_middle_in_r²SCAN": 2.2, "change_of_the_vacuum_level_from_the_clean_face's_in_r²SCAN_eV": -0.54}, "lines": [{"line": "Si 2p3/2", "atom": "Si1", "which_is": "Si in C2H9N2Si, bonded to N and 2 C, and to O of the surface", "atoms_like_it_with_itself": 1, "bond_lengths_ang": {"N": [1.73], "C": [1.85, 1.86], "surface O": [1.64]}, "height_over_the_clean_face's_outermost_heavy_atom_ang": 1.6, "binding_energy_eV": {"r²SCAN": 106.95, "HSE06": 106.98, "PBEsol": 106.86}, "shifts": [{"from": "the substrate's own line", "eV": {"r²SCAN": -1.7, "HSE06": -1.71, "PBEsol": -1.54}, "initial-state_part_in_r²SCAN_eV": -1.49, "final-state_part_in_r²SCAN_eV": -0.21}, {"from": "free SiMe2(NMe2)2's Si bonded to 2 N and 2 C", "eV": {"r²SCAN": 1.01, "HSE06": 1.01, "PBEsol": 0.96}, "initial-state_part_in_r²SCAN_eV": 1.34, "final-state_part_in_r²SCAN_eV": -0.33}], "in_r²SCAN": {"bader_charge_without_and_with_the_hole_e": [2.98, 2.51], "species'_gain_of_bader_electrons_with_the_hole": 0.2, "correction_for_the_hole's_images_already_included_eV": 2.24}}, {"line": "N 1s", "atom": "N2", "which_is": "N in C2H9N2Si, bonded to 2 H and N", "atoms_like_it_with_itself": 1, "bond_lengths_ang": {"H": [1.01, 1.02], "N": [1.43]}, "hydrogen_bonds": ["accepted from O, 1.72 Å from the H", "donated to O, 2.19 Å from the H"], "height_over_the_clean_face's_outermost_heavy_atom_ang": 1.3, "binding_energy_eV": {"r²SCAN": 405.98, "HSE06": 406.01, "PBEsol": 405.98}, "shifts": [{"from": "free N2H4's N bonded to 2 H and N", "eV": {"r²SCAN": 0.02, "HSE06": 0.02, "PBEsol": -0.02}, "initial-state_part_in_r²SCAN_eV": 1.34, "final-state_part_in_r²SCAN_eV": -1.32}], "in_r²SCAN": {"bader_charge_without_and_with_the_hole_e": [-0.82, -0.95], "species'_gain_of_bader_electrons_with_the_hole": 0.12, "correction_for_the_hole's_images_already_included_eV": 2.21}}, {"line": "C 1s", "atom": "C3", "which_is": "C in C2H9N2Si, bonded to 3 H and Si", "atoms_like_it_with_itself": 2, "bond_lengths_ang": {"H": [1.09, 1.09, 1.09], "Si": [1.85]}, "height_over_the_clean_face's_outermost_heavy_atom_ang": 2.6, "binding_energy_eV": {"r²SCAN": 290.07, "HSE06": 290.1, "PBEsol": 290.11}, "shifts": [{"from": "free SiMe2(NMe2)2's C bonded to 3 H and Si", "eV": {"r²SCAN": 0.49, "HSE06": 0.5, "PBEsol": 0.47}, "initial-state_part_in_r²SCAN_eV": 0.84, "final-state_part_in_r²SCAN_eV": -0.35}], "in_r²SCAN": {"bader_charge_without_and_with_the_hole_e": [-0.8, -1.39], "species'_gain_of_bader_electrons_with_the_hole": 0.07, "range_of_the_like_atoms'_initial-state_shifts_from_this_one_eV": [0.0, 0.07], "correction_for_the_hole's_images_already_included_eV": 2.33}}, {"line": "N 1s", "atom": "N4", "which_is": "N in C2H9N2Si, bonded to H, N and Si", "atoms_like_it_with_itself": 1, "bond_lengths_ang": {"H": [1.01], "N": [1.43], "Si": [1.73]}, "height_over_the_clean_face's_outermost_heavy_atom_ang": 2.2, "binding_energy_eV": {"r²SCAN": 405.0, "HSE06": 405.03, "PBEsol": 405.06}, "shifts": [{"from": "free N2H4's N bonded to 2 H and N", "eV": {"r²SCAN": -0.96, "HSE06": -0.96, "PBEsol": -0.94}, "initial-state_part_in_r²SCAN_eV": 0.54, "final-state_part_in_r²SCAN_eV": -1.5}], "in_r²SCAN": {"bader_charge_without_and_with_the_hole_e": [-1.16, -1.02], "species'_gain_of_bader_electrons_with_the_hole": 0.1, "correction_for_the_hole's_images_already_included_eV": 2.26}}, {"line": "O 1s", "atom": "O5", "which_is": "surface O bonded to Si, and to Si of the species", "atoms_like_it_with_itself": 1, "bond_lengths_ang": {"Si": [1.6], "species Si": [1.64]}, "height_over_the_clean_face's_outermost_heavy_atom_ang": 0.0, "binding_energy_eV": {"r²SCAN": 537.55, "HSE06": 537.5, "PBEsol": 537.55}, "shifts": [{"from": "the substrate's own line", "eV": {"r²SCAN": -0.43, "HSE06": -0.45, "PBEsol": -0.4}, "initial-state_part_in_r²SCAN_eV": -0.37, "final-state_part_in_r²SCAN_eV": -0.06}], "in_r²SCAN": {"bader_charge_without_and_with_the_hole_e": [-1.64, -0.92], "correction_for_the_hole's_images_already_included_eV": 2.11}}], "agreement_of_the_functionals": {"shifts_whose_sign_they_agree_on": 5, "shifts_whose_sign_they_disagree_on": 0, "other_shifts_within_0.1_eV_of_zero_in_one_or_more": 1, "their_mean_span": "0.06 eV, or 8% of the shifts' mean size"}, "clean_face's_top_atoms'_binding_energies_in_r²SCAN_eV": ["O bonded to H and Si, 0.3 Å deep: 538.52", "Si bonded to 4 O, 1.4 Å deep: 108.74", "O bonded to 2 Si, 1.3 Å deep: 538.13", "Si bonded to 4 O, 1.8 Å deep: 108.64", "O bonded to 2 Si, 1.9 Å deep: 538.04", "Si bonded to 4 O, 2.3 Å deep: 108.73", "O bonded to 2 Si, 2.9 Å deep: 537.98", "Si bonded to 4 O, 2.9 Å deep: 108.63"], "structure": {"about": "In Å, with z along the outward normal. The atoms with lines are numbered, and the rest of the species and the slab's nearest atoms follow.", "cell_ang": [[12.857, 0.0, 0.0], [-2.052, 12.692, 0.0], [0.0, 0.0, 22.0]], "atoms": ["Si1 0.00 0.00 0.00", "N2 -1.68 -2.08 -0.29", "C3 1.54 0.30 0.97", "N4 -0.64 -1.52 0.52", "O5 0.37 -0.10 -1.60", "C -1.29 1.32 0.19", "H -1.48 1.55 1.24", "H -0.98 2.24 -0.31", "H -2.22 0.96 -0.25", "H 1.99 1.26 0.68", "H 2.29 -0.47 0.78", "H 1.35 0.34 2.05", "H 0.00 -2.22 0.86", "H -2.31 -2.61 0.30", "H -1.26 -2.72 -0.97", "Si 0.51 0.63 -3.02", "H -2.66 -1.05 -1.25", "H -3.04 2.49 -1.19", "O 0.48 -3.67 -1.89", "O -3.23 -0.51 -1.89", "O 1.75 1.67 -2.95", "O 0.72 -0.48 -4.18", "O -0.84 1.45 -3.37", "H 1.37 -3.41 -1.60", "O -2.52 -2.47 -3.52", "O -3.63 3.14 -1.58", "Si 0.36 -4.24 -3.41", "O -1.17 -4.65 -3.69", "O 2.87 -1.72 -3.39", "Si -2.65 -4.02 -3.92", "Si 1.69 -1.72 -4.50", "Si -3.37 -1.09 -3.38"]}, "run_times": ["the ground state of a slab in VASP, in PBEsol and then r²SCAN and then HSE06, with its answer to a field (125 atoms): 1,085 s on 16 vCPUs (AMD EPYC).", "a core hole of a slab in VASP, in PBEsol and then r²SCAN and then HSE06, 5 runs (125 atoms): 544 to 746 s each on 16 vCPUs (AMD EPYC, Intel Xeon)."]}